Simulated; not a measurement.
{"series": "A molecule breaks one of a surface atom's bonds (the etchant: H₂O; the surface: α-cristobalite SiO₂(101) with 4.9 single silanols per nm²; the site: 1; the bond: to *O (a back bond); the atom's end groups: (OH)₂; the atom's bonds to the solid: 2; the earlier steps: 1 × H₂O)", "what_changes": "the proton's relay", "about": "These values are gathered from the members' own records, and the series may have further members that aren't given here. A pair of members is compared in the methods that have both. The methods disagree on it if two put it in opposite orders, each by more than any stated margin, and it's otherwise too close to tell if one is within that margin. Signs are counted likewise. A percentage is null where the mean size is within the margin. Agreement between methods doesn't show that they're right.", "quantities": [{"quantity": "the barrier from the lowest earlier minimum on the surface to the saddle, in eV", "methods_and_checks": ["Plane-wave PAW DFT on slabs in VASP 6.6.1, with no zero-point terms. A learned potential proposed the structures, r²SCAN+rVV10 converged them, and any other method is a single point on those. Where 17 saddles from the same search were set against experiments, mostly for small molecules on silicon and metals, r²SCAN+rVV10's energy from the gas was off by 0.38 eV on average (70% of their mean size), and too low in 16. Against seven measured activation energies of eliminations from silanes, halodisilanes and germanes in the gas, r²SCAN+rVV10 with zero-point terms was off by 0.18 eV on average (8%), and missed our mark on the changes between like reactions (0.28 eV off, or about 100% of their mean size). On those molecules ωB97M-V (7%) and CCSD(T) (5%) met our marks. The highest step of one atom's removal didn't predict the measured activation energies of eight whole etches of Si and SiO₂, and missed our mark. Three of those, all by halogens or their atoms, had a stage for which no path to a stable product was found, and the other five were off by 0.8 eV on average (about 80%). These checks, and any counts of repeated searches, are from calculations in our DFT code, another code. The quickest 26 of 28 steps that were searched afresh in both codes had the same sort of outcome, though in one a search found only a part of the path. Their r²SCAN+rVV10 barriers and other energies differed by a mean 0.018 eV (under 2%), and by at most 0.05 eV but for two reaction energies (0.13 and 0.28 eV), whose searches probably found different products. The other 2 weren't compared. RPBE has no dispersion term, so can put a state that dispersion binds, as it does a large adsorbed molecule, far too high. The methods' agreement is therefore also counted without it. A value “on a cluster” is a hybrid's on the slab, corrected to the named method on a cluster that is cut from it, and so isn't independent of that hybrid's."], "members": [{"member": "NH₃", "note": "Only a later part of the step has a saddle."}, {"member": "a group of the surface", "note": "Its own record lists a doubt.", "r²SCAN+rVV10": 1.95, "CCSD(T) on a cluster": 2.18, "HSE06-D3(BJ)": 2.05, "rev-vdW-DF2": 1.85, "RPBE": 2.25, "ωB97M-V on a cluster": 2.1}, {"member": "none", "note": "Its own record lists a doubt.", "r²SCAN+rVV10": 1.4, "CCSD(T) on a cluster": 1.62, "HSE06-D3(BJ)": 1.49, "rev-vdW-DF2": 1.34, "RPBE": 1.55, "ωB97M-V on a cluster": 1.52}], "agreement": {"margin": 0.03, "all methods but CCSD(T) on a cluster and RPBE and ωB97M-V on a cluster": {"on_each_member's_sign": {"agree": 2, "disagree": 0}, "on_each_pair's_order": {"agree": 1, "disagree": 0}}, "all methods": {"on_each_member's_sign": {"agree": 2, "disagree": 0}, "on_each_pair's_order": {"agree": 1, "disagree": 0}}, "HSE06-D3(BJ) against r²SCAN+rVV10": {"on_each_member's_sign": {"agree": 2, "disagree": 0}, "on_each_pair's_order": {"agree": 1, "disagree": 0}, "mean_difference": 0.095, "mean_absolute_difference_as_percent_of_the_mean_size": 5.7, "mean_absolute_difference_in_changes_between_members_as_percent_of_their_mean_size": 1.8}, "rev-vdW-DF2 against r²SCAN+rVV10": {"on_each_member's_sign": {"agree": 2, "disagree": 0}, "on_each_pair's_order": {"agree": 1, "disagree": 0}, "mean_difference": -0.08, "mean_absolute_difference_as_percent_of_the_mean_size": 4.8, "mean_absolute_difference_in_changes_between_members_as_percent_of_their_mean_size": 7.3}, "CCSD(T) on a cluster against r²SCAN+rVV10": {"on_each_member's_sign": {"agree": 2, "disagree": 0}, "on_each_pair's_order": {"agree": 1, "disagree": 0}, "mean_difference": 0.225, "mean_absolute_difference_as_percent_of_the_mean_size": 13.4, "mean_absolute_difference_in_changes_between_members_as_percent_of_their_mean_size": 1.8}, "RPBE against r²SCAN+rVV10": {"on_each_member's_sign": {"agree": 2, "disagree": 0}, "on_each_pair's_order": {"agree": 1, "disagree": 0}, "mean_difference": 0.225, "mean_absolute_difference_as_percent_of_the_mean_size": 13.4, "mean_absolute_difference_in_changes_between_members_as_percent_of_their_mean_size": 27.3}, "ωB97M-V on a cluster against r²SCAN+rVV10": {"on_each_member's_sign": {"agree": 2, "disagree": 0}, "on_each_pair's_order": {"agree": 1, "disagree": 0}, "mean_difference": 0.135, "mean_absolute_difference_as_percent_of_the_mean_size": 8.1, "mean_absolute_difference_in_changes_between_members_as_percent_of_their_mean_size": 5.5}}}, {"quantity": "the largest rise on the whole way from the reactants to the products, any desorption included, in eV", "methods_and_checks": ["Plane-wave PAW DFT on slabs in VASP 6.6.1, with no zero-point terms. A learned potential proposed the structures, r²SCAN+rVV10 converged them, and any other method is a single point on those. Where 17 saddles from the same search were set against experiments, mostly for small molecules on silicon and metals, r²SCAN+rVV10's energy from the gas was off by 0.38 eV on average (70% of their mean size), and too low in 16. Against seven measured activation energies of eliminations from silanes, halodisilanes and germanes in the gas, r²SCAN+rVV10 with zero-point terms was off by 0.18 eV on average (8%), and missed our mark on the changes between like reactions (0.28 eV off, or about 100% of their mean size). On those molecules ωB97M-V (7%) and CCSD(T) (5%) met our marks. The highest step of one atom's removal didn't predict the measured activation energies of eight whole etches of Si and SiO₂, and missed our mark. Three of those, all by halogens or their atoms, had a stage for which no path to a stable product was found, and the other five were off by 0.8 eV on average (about 80%). These checks, and any counts of repeated searches, are from calculations in our DFT code, another code. The quickest 26 of 28 steps that were searched afresh in both codes had the same sort of outcome, though in one a search found only a part of the path. Their r²SCAN+rVV10 barriers and other energies differed by a mean 0.018 eV (under 2%), and by at most 0.05 eV but for two reaction energies (0.13 and 0.28 eV), whose searches probably found different products. The other 2 weren't compared. RPBE has no dispersion term, so can put a state that dispersion binds, as it does a large adsorbed molecule, far too high. The methods' agreement is therefore also counted without it. A value “on a cluster” is a hybrid's on the slab, corrected to the named method on a cluster that is cut from it, and so isn't independent of that hybrid's."], "members": [{"member": "NH₃", "note": "Only a later part of the step has a saddle."}, {"member": "a group of the surface", "note": "Its own record lists a doubt.", "r²SCAN+rVV10": 1.95, "CCSD(T) on a cluster": 2.18, "HSE06-D3(BJ)": 2.05, "rev-vdW-DF2": 1.85, "RPBE": 2.25, "ωB97M-V on a cluster": 2.1}, {"member": "none", "note": "Its own record lists a doubt.", "r²SCAN+rVV10": 1.4, "CCSD(T) on a cluster": 1.62, "HSE06-D3(BJ)": 1.49, "rev-vdW-DF2": 1.34, "RPBE": 1.55, "ωB97M-V on a cluster": 1.52}], "agreement": {"margin": 0.03, "all methods but CCSD(T) on a cluster and RPBE and ωB97M-V on a cluster": {"on_each_member's_sign": {"agree": 2, "disagree": 0}, "on_each_pair's_order": {"agree": 1, "disagree": 0}}, "all methods": {"on_each_member's_sign": {"agree": 2, "disagree": 0}, "on_each_pair's_order": {"agree": 1, "disagree": 0}}, "HSE06-D3(BJ) against r²SCAN+rVV10": {"on_each_member's_sign": {"agree": 2, "disagree": 0}, "on_each_pair's_order": {"agree": 1, "disagree": 0}, "mean_difference": 0.095, "mean_absolute_difference_as_percent_of_the_mean_size": 5.7, "mean_absolute_difference_in_changes_between_members_as_percent_of_their_mean_size": 1.8}, "rev-vdW-DF2 against r²SCAN+rVV10": {"on_each_member's_sign": {"agree": 2, "disagree": 0}, "on_each_pair's_order": {"agree": 1, "disagree": 0}, "mean_difference": -0.08, "mean_absolute_difference_as_percent_of_the_mean_size": 4.8, "mean_absolute_difference_in_changes_between_members_as_percent_of_their_mean_size": 7.3}, "CCSD(T) on a cluster against r²SCAN+rVV10": {"on_each_member's_sign": {"agree": 2, "disagree": 0}, "on_each_pair's_order": {"agree": 1, "disagree": 0}, "mean_difference": 0.225, "mean_absolute_difference_as_percent_of_the_mean_size": 13.4, "mean_absolute_difference_in_changes_between_members_as_percent_of_their_mean_size": 1.8}, "RPBE against r²SCAN+rVV10": {"on_each_member's_sign": {"agree": 2, "disagree": 0}, "on_each_pair's_order": {"agree": 1, "disagree": 0}, "mean_difference": 0.225, "mean_absolute_difference_as_percent_of_the_mean_size": 13.4, "mean_absolute_difference_in_changes_between_members_as_percent_of_their_mean_size": 27.3}, "ωB97M-V on a cluster against r²SCAN+rVV10": {"on_each_member's_sign": {"agree": 2, "disagree": 0}, "on_each_pair's_order": {"agree": 1, "disagree": 0}, "mean_difference": 0.135, "mean_absolute_difference_as_percent_of_the_mean_size": 8.1, "mean_absolute_difference_in_changes_between_members_as_percent_of_their_mean_size": 5.5}}}, {"quantity": "the saddle's energy from the gas, in eV", "methods_and_checks": ["Plane-wave PAW DFT on slabs in VASP 6.6.1, with no zero-point terms. A learned potential proposed the structures, r²SCAN+rVV10 converged them, and any other method is a single point on those. Where 17 saddles from the same search were set against experiments, mostly for small molecules on silicon and metals, r²SCAN+rVV10's energy from the gas was off by 0.38 eV on average (70% of their mean size), and too low in 16. Against seven measured activation energies of eliminations from silanes, halodisilanes and germanes in the gas, r²SCAN+rVV10 with zero-point terms was off by 0.18 eV on average (8%), and missed our mark on the changes between like reactions (0.28 eV off, or about 100% of their mean size). On those molecules ωB97M-V (7%) and CCSD(T) (5%) met our marks. The highest step of one atom's removal didn't predict the measured activation energies of eight whole etches of Si and SiO₂, and missed our mark. Three of those, all by halogens or their atoms, had a stage for which no path to a stable product was found, and the other five were off by 0.8 eV on average (about 80%). These checks, and any counts of repeated searches, are from calculations in our DFT code, another code. The quickest 26 of 28 steps that were searched afresh in both codes had the same sort of outcome, though in one a search found only a part of the path. Their r²SCAN+rVV10 barriers and other energies differed by a mean 0.018 eV (under 2%), and by at most 0.05 eV but for two reaction energies (0.13 and 0.28 eV), whose searches probably found different products. The other 2 weren't compared. RPBE has no dispersion term, so can put a state that dispersion binds, as it does a large adsorbed molecule, far too high. The methods' agreement is therefore also counted without it. A value “on a cluster” is a hybrid's on the slab, corrected to the named method on a cluster that is cut from it, and so isn't independent of that hybrid's."], "members": [{"member": "NH₃", "note": "Only a later part of the step has a saddle."}, {"member": "a group of the surface", "note": "Its own record lists a doubt.", "r²SCAN+rVV10": 1.22, "CCSD(T) on a cluster": 1.51, "HSE06-D3(BJ)": 1.37, "rev-vdW-DF2": 1.19, "RPBE": 1.9, "ωB97M-V on a cluster": 1.42}, {"member": "none", "note": "Its own record lists a doubt.", "r²SCAN+rVV10": 0.63, "CCSD(T) on a cluster": 0.9, "HSE06-D3(BJ)": 0.76, "rev-vdW-DF2": 0.62, "RPBE": 1.14, "ωB97M-V on a cluster": 0.8}], "agreement": {"margin": 0.03, "all methods but CCSD(T) on a cluster and RPBE and ωB97M-V on a cluster": {"on_each_member's_sign": {"agree": 2, "disagree": 0}, "on_each_pair's_order": {"agree": 1, "disagree": 0}}, "all methods": {"on_each_member's_sign": {"agree": 2, "disagree": 0}, "on_each_pair's_order": {"agree": 1, "disagree": 0}}, "HSE06-D3(BJ) against r²SCAN+rVV10": {"on_each_member's_sign": {"agree": 2, "disagree": 0}, "on_each_pair's_order": {"agree": 1, "disagree": 0}, "mean_difference": 0.14, "mean_absolute_difference_as_percent_of_the_mean_size": 15.1, "mean_absolute_difference_in_changes_between_members_as_percent_of_their_mean_size": 3.4}, "rev-vdW-DF2 against r²SCAN+rVV10": {"on_each_member's_sign": {"agree": 2, "disagree": 0}, "on_each_pair's_order": {"agree": 1, "disagree": 0}, "mean_difference": -0.02, "mean_absolute_difference_as_percent_of_the_mean_size": 2.2, "mean_absolute_difference_in_changes_between_members_as_percent_of_their_mean_size": 3.4}, "CCSD(T) on a cluster against r²SCAN+rVV10": {"on_each_member's_sign": {"agree": 2, "disagree": 0}, "on_each_pair's_order": {"agree": 1, "disagree": 0}, "mean_difference": 0.28, "mean_absolute_difference_as_percent_of_the_mean_size": 30.3, "mean_absolute_difference_in_changes_between_members_as_percent_of_their_mean_size": 3.4}, "RPBE against r²SCAN+rVV10": {"on_each_member's_sign": {"agree": 2, "disagree": 0}, "on_each_pair's_order": {"agree": 1, "disagree": 0}, "mean_difference": 0.595, "mean_absolute_difference_as_percent_of_the_mean_size": 64.3, "mean_absolute_difference_in_changes_between_members_as_percent_of_their_mean_size": 28.8}, "ωB97M-V on a cluster against r²SCAN+rVV10": {"on_each_member's_sign": {"agree": 2, "disagree": 0}, "on_each_pair's_order": {"agree": 1, "disagree": 0}, "mean_difference": 0.185, "mean_absolute_difference_as_percent_of_the_mean_size": 20.0, "mean_absolute_difference_in_changes_between_members_as_percent_of_their_mean_size": 5.1}}}, {"quantity": "the adsorption energy, in eV", "methods_and_checks": ["Plane-wave PAW DFT on slabs in VASP 6.6.1, with no zero-point terms. A learned potential proposed the structures, r²SCAN+rVV10 converged them, and any other method is a single point on those. Where 17 saddles from the same search were set against experiments, mostly for small molecules on silicon and metals, r²SCAN+rVV10's energy from the gas was off by 0.38 eV on average (70% of their mean size), and too low in 16. Against seven measured activation energies of eliminations from silanes, halodisilanes and germanes in the gas, r²SCAN+rVV10 with zero-point terms was off by 0.18 eV on average (8%), and missed our mark on the changes between like reactions (0.28 eV off, or about 100% of their mean size). On those molecules ωB97M-V (7%) and CCSD(T) (5%) met our marks. The highest step of one atom's removal didn't predict the measured activation energies of eight whole etches of Si and SiO₂, and missed our mark. Three of those, all by halogens or their atoms, had a stage for which no path to a stable product was found, and the other five were off by 0.8 eV on average (about 80%). These checks, and any counts of repeated searches, are from calculations in our DFT code, another code. The quickest 26 of 28 steps that were searched afresh in both codes had the same sort of outcome, though in one a search found only a part of the path. Their r²SCAN+rVV10 barriers and other energies differed by a mean 0.018 eV (under 2%), and by at most 0.05 eV but for two reaction energies (0.13 and 0.28 eV), whose searches probably found different products. The other 2 weren't compared. RPBE has no dispersion term, so can put a state that dispersion binds, as it does a large adsorbed molecule, far too high. The methods' agreement is therefore also counted without it. A value “on a cluster” is a hybrid's on the slab, corrected to the named method on a cluster that is cut from it, and so isn't independent of that hybrid's."], "members": [{"member": "NH₃", "note": "Its own record lists a doubt. Its path starts with one bond already parted, for which no saddle was located.", "r²SCAN+rVV10": -1.38, "CCSD(T) on a cluster": -1.27, "HSE06-D3(BJ)": -1.33, "rev-vdW-DF2": -1.31, "RPBE": -0.69, "ωB97M-V on a cluster": -1.29}, {"member": "a group of the surface", "note": "Its own record lists a doubt.", "r²SCAN+rVV10": -0.73, "CCSD(T) on a cluster": -0.68, "HSE06-D3(BJ)": -0.69, "rev-vdW-DF2": -0.66, "RPBE": -0.35, "ωB97M-V on a cluster": -0.68}, {"member": "none", "note": "Its own record lists a doubt.", "r²SCAN+rVV10": -0.77, "CCSD(T) on a cluster": -0.71, "HSE06-D3(BJ)": -0.73, "rev-vdW-DF2": -0.71, "RPBE": -0.4, "ωB97M-V on a cluster": -0.72}], "agreement": {"margin": 0.03, "all methods but CCSD(T) on a cluster and RPBE and ωB97M-V on a cluster": {"on_each_member's_sign": {"agree": 3, "disagree": 0}, "on_each_pair's_order": {"agree": 3, "disagree": 0}}, "all methods": {"on_each_member's_sign": {"agree": 3, "disagree": 0}, "on_each_pair's_order": {"agree": 2, "disagree": 0, "too_close_to_tell": 1}}, "HSE06-D3(BJ) against r²SCAN+rVV10": {"on_each_member's_sign": {"agree": 3, "disagree": 0}, "on_each_pair's_order": {"agree": 3, "disagree": 0}, "mean_difference": 0.0433, "mean_absolute_difference_as_percent_of_the_mean_size": 4.5, "mean_absolute_difference_in_changes_between_members_as_percent_of_their_mean_size": 1.5}, "rev-vdW-DF2 against r²SCAN+rVV10": {"on_each_member's_sign": {"agree": 3, "disagree": 0}, "on_each_pair's_order": {"agree": 3, "disagree": 0}, "mean_difference": 0.0667, "mean_absolute_difference_as_percent_of_the_mean_size": 6.9, "mean_absolute_difference_in_changes_between_members_as_percent_of_their_mean_size": 1.5}, "CCSD(T) on a cluster against r²SCAN+rVV10": {"on_each_member's_sign": {"agree": 3, "disagree": 0}, "on_each_pair's_order": {"agree": 2, "disagree": 0, "too_close_to_tell": 1}, "mean_difference": 0.0733, "mean_absolute_difference_as_percent_of_the_mean_size": 7.6, "mean_absolute_difference_in_changes_between_members_as_percent_of_their_mean_size": 9.2}, "RPBE against r²SCAN+rVV10": {"on_each_member's_sign": {"agree": 3, "disagree": 0}, "on_each_pair's_order": {"agree": 3, "disagree": 0}, "mean_difference": 0.48, "mean_absolute_difference_as_percent_of_the_mean_size": 50.0, "mean_absolute_difference_in_changes_between_members_as_percent_of_their_mean_size": 49.2}, "ωB97M-V on a cluster against r²SCAN+rVV10": {"on_each_member's_sign": {"agree": 3, "disagree": 0}, "on_each_pair's_order": {"agree": 3, "disagree": 0}, "mean_difference": 0.0633, "mean_absolute_difference_as_percent_of_the_mean_size": 6.6, "mean_absolute_difference_in_changes_between_members_as_percent_of_their_mean_size": 6.2}}}, {"quantity": "the reaction energy, in eV", "methods_and_checks": ["Plane-wave PAW DFT on slabs in VASP 6.6.1, with no zero-point terms. A learned potential proposed the structures, r²SCAN+rVV10 converged them, and any other method is a single point on those. Where 17 saddles from the same search were set against experiments, mostly for small molecules on silicon and metals, r²SCAN+rVV10's energy from the gas was off by 0.38 eV on average (70% of their mean size), and too low in 16. Against seven measured activation energies of eliminations from silanes, halodisilanes and germanes in the gas, r²SCAN+rVV10 with zero-point terms was off by 0.18 eV on average (8%), and missed our mark on the changes between like reactions (0.28 eV off, or about 100% of their mean size). On those molecules ωB97M-V (7%) and CCSD(T) (5%) met our marks. The highest step of one atom's removal didn't predict the measured activation energies of eight whole etches of Si and SiO₂, and missed our mark. Three of those, all by halogens or their atoms, had a stage for which no path to a stable product was found, and the other five were off by 0.8 eV on average (about 80%). These checks, and any counts of repeated searches, are from calculations in our DFT code, another code. The quickest 26 of 28 steps that were searched afresh in both codes had the same sort of outcome, though in one a search found only a part of the path. Their r²SCAN+rVV10 barriers and other energies differed by a mean 0.018 eV (under 2%), and by at most 0.05 eV but for two reaction energies (0.13 and 0.28 eV), whose searches probably found different products. The other 2 weren't compared. RPBE has no dispersion term, so can put a state that dispersion binds, as it does a large adsorbed molecule, far too high. The methods' agreement is therefore also counted without it. A value “on a cluster” is a hybrid's on the slab, corrected to the named method on a cluster that is cut from it, and so isn't independent of that hybrid's. A relay comes back unchanged, so it can't change this energy. Any differences here only show which forms of the surface and the product each case's search found."], "members": [{"member": "NH₃", "note": "Its own record lists a doubt. It's to the lowest product found. The path's own is -0.14 eV in r²SCAN+rVV10.", "r²SCAN+rVV10": -0.38, "HSE06-D3(BJ)": -0.29, "rev-vdW-DF2": -0.31, "RPBE": 0.15}, {"member": "a group of the surface", "note": "Its own record lists a doubt. It's to the lowest product found, which is at another bond or site than the path. The path's own is -0.14 eV in r²SCAN+rVV10.", "r²SCAN+rVV10": -0.37, "HSE06-D3(BJ)": -0.29, "rev-vdW-DF2": -0.31, "RPBE": 0.15}, {"member": "none", "note": "Its own record lists a doubt. It's to the lowest product found. The path's own is -0.23 eV in r²SCAN+rVV10.", "r²SCAN+rVV10": -0.37, "HSE06-D3(BJ)": -0.29, "rev-vdW-DF2": -0.31, "RPBE": 0.15}], "agreement": {"margin": 0.03, "all methods but RPBE": {"on_each_member's_sign": {"agree": 3, "disagree": 0}, "on_each_pair's_order": {"agree": 0, "disagree": 0, "too_close_to_tell": 3}}, "all methods": {"on_each_member's_sign": {"agree": 0, "disagree": 3}, "on_each_pair's_order": {"agree": 0, "disagree": 0, "too_close_to_tell": 3}}, "HSE06-D3(BJ) against r²SCAN+rVV10": {"on_each_member's_sign": {"agree": 3, "disagree": 0}, "on_each_pair's_order": {"agree": 0, "disagree": 0, "too_close_to_tell": 3}, "mean_difference": 0.0833, "mean_absolute_difference_as_percent_of_the_mean_size": 22.3, "mean_absolute_difference_in_changes_between_members_as_percent_of_their_mean_size": null}, "rev-vdW-DF2 against r²SCAN+rVV10": {"on_each_member's_sign": {"agree": 3, "disagree": 0}, "on_each_pair's_order": {"agree": 0, "disagree": 0, "too_close_to_tell": 3}, "mean_difference": 0.0633, "mean_absolute_difference_as_percent_of_the_mean_size": 17.0, "mean_absolute_difference_in_changes_between_members_as_percent_of_their_mean_size": null}, "RPBE against r²SCAN+rVV10": {"on_each_member's_sign": {"agree": 0, "disagree": 3}, "on_each_pair's_order": {"agree": 0, "disagree": 0, "too_close_to_tell": 3}, "mean_difference": 0.523, "mean_absolute_difference_as_percent_of_the_mean_size": 140.2, "mean_absolute_difference_in_changes_between_members_as_percent_of_their_mean_size": null}}}]}